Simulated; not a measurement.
{"formula": "Sn2Te3", "space_group": "Pnma", "property": "orbital make-up of the electronic states", "method": {"name": "r²SCAN+rVV10, with Löwdin's projections of the states", "program": "our DFT code", "known_error": "In our tests on 61 crystals, our DFT code and VASP agreed within 0.05 eV on a centre and 1 point on a share nine times in ten, but another choice of orbitals often changes a share by 10 to 60% of itself, and typically moves a centre by 0.1 eV, or by 0.3 for an early metal's d and 0.7 for a metal's p."}, "notes": ["Our DFT code projects the states on free atoms' orbitals, made orthogonal by Löwdin's method, and our own script averages over energy, so counts and shares are approximate.", "A shell's centre is the mean energy of the middle 80% of its filled states, over all its element's atoms, and its marks are the means around their 10% and 90% points. Its count includes its share of the bonds, so a formally empty shell has one too.", "Energies are from the Fermi level, and states are counted down to −17 eV. A shell may have gaps between its marks, so its centre is a mean and needn't be a level. Weight in a distant band can pull a mark far out, and the centre too.", "Densities of states are of both spins, and are converged to about 5%, except beside narrow peaks and in dips. Those at the Fermi level are averaged over about 0.1 eV, so beside a steep edge they take in its tail.", "The rest of the states lies in shells that aren't named, such as most elements' outer s, or in no orbital, as between the atoms.", "These states are calculated without spin–orbit coupling, which would split Sn 5p and Te 5p."], "caution": "The crystal's structure or ground state is in some doubt; see the notes after the results.", "values": {"filled_shells": {"Sn 5s": {"electrons_per_atom": 1.7, "centre_eV": -6.49, "lower_mark_eV": -10.1, "upper_mark_eV": -1.5}, "Sn 5p": {"electrons_per_atom": 2.1, "centre_eV": null, "lower_mark_eV": null, "upper_mark_eV": -1.3}, "Te 5s": {"electrons_per_atom": 1.8, "centre_eV": -11.23, "lower_mark_eV": -12.6, "upper_mark_eV": -6.9}, "Te 5p": {"electrons_per_atom": 4.2, "centre_eV": -2.72, "lower_mark_eV": -6.1, "upper_mark_eV": -0.9}}, "states_at_the_fermi_level_per_eV_per_atom": 0.1, "mean_states_per_eV_per_atom_in_ranges_from_the_fermi_level": {"−1.5 to 0 eV": 0.55, "−0.3 to 0 eV": 0.2, "0 to 0.3 eV": 0.11, "0 to 1.5 eV": 0.3}, "shares_at_the_fermi_level_percent": {"Te 5p": 63, "Sn 5s": 19, "Sn 5p": 13, "Te 5s": 3, "the rest": 3}, "states_at_the_fermi_level_per_eV_per_atom_of_its_element": {"Sn 5s": 0.048, "Sn 5p": 0.033, "Te 5s": 0.005, "Te 5p": 0.11}}, "structure": {"cell": {"a": 9.668, "b": 4.292, "c": 16.143}, "sites": [["Sn", "4c", 0.0138, 0.25, 0.2051], ["Sn", "4c", 0.3013, 0.25, 0.9322], ["Te", "4c", 0.0024, 0.25, 0.3926], ["Te", "4c", 0.1919, 0.25, 0.7658], ["Te", "4c", 0.3897, 0.25, 0.5045]], "relaxed_in": "r²SCAN+rVV10", "starting_structure": "a guess, made by putting other elements into another crystal's structure, and relaxing or resizing it with learned potentials"}, "ground_state": {"method": "r²SCAN+rVV10", "program": "our DFT code", "energy_above_hull_meV_per_atom": 42, "magnetic_order": "none"}, "notes_on_the_results": {"notes": ["Part of Sn 5p lies far down, among the s bands, which pull its lower mark down to −11.1 eV, and can pull its centre too, which comes out at −3.78 eV, so neither is given as a value.", "Within 1.5 eV of the Fermi level the density of states, per eV and atom and averaged over about 0.1 eV, is highest (0.92) at the lower end of that range. Within 1.5 eV of the Fermi level it is lowest (0.080) at +0.05 eV.", "The remaining notes are on the crystal's structure and ground state.", "Another structure of this formula, one from Alexandria in space group R-3m, lies 42 meV per atom below the crystal."]}, "run_times": {"this_property": ["Our DFT code, r²SCAN+rVV10 single point with density of states (20 atoms, 96 k-points, 420-point k-mesh for the density of states): 93 s on 16 vCPUs (AMD EPYC)."]}}